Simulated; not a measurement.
{"formula": "YbNi2P2", "space_group": "I4/mmm", "property": "orbital make-up of the electronic states", "method": {"name": "r²SCAN, with Löwdin's projections of the states", "program": "our DFT code", "known_error": "In our tests on 61 crystals, our DFT code and VASP agreed within 0.05 eV on a centre and 1 point on a share nine times in ten, but another choice of orbitals often changes a share by 10 to 60% of itself, and typically moves a centre by 0.1 eV, or by 0.3 for an early metal's d and 0.7 for a metal's p."}, "notes": ["Our DFT code projects the states on free atoms' orbitals, made orthogonal by Löwdin's method, and our own script averages over energy, so counts and shares are approximate.", "A shell's centre is the mean energy of the middle 80% of its filled states, over all its element's atoms, and its marks are the means around their 10% and 90% points. Its count includes its share of the bonds, so a formally empty shell has one too.", "Energies are from the Fermi level, and states are counted down to −12 eV, or −17 for Yb 5d and P 3p. A shell may have gaps between its marks, so its centre is a mean and needn't be a level. Weight in a distant band can pull a mark far out, and the centre too.", "Densities of states are of both spins, and are converged to about 5%, except beside narrow peaks and in dips. Those at the Fermi level are averaged over about 0.1 eV, so beside a steep edge they take in its tail.", "The rest of the states lies in shells that aren't named, such as most elements' outer s, or in no orbital, as between the atoms. Most metals' empty p shells aren't projected on, so their neighbours' counts and shares take in part of that weight.", "The d shell of Yb is wide enough to take in part of the neighbours' states, so its weight in the filled states and at the Fermi level can be too high.", "These states are calculated without spin–orbit coupling, which would split Yb 4f.", "The remaining notes are on the crystal's structure and ground state.", "r²SCAN binds trivalent Yb too weakly, by about 0.6 eV for each Yb atom beyond its usual error, and divalent YbCl₂ by 0.4, in our tests against measurement. It also puts Yb's filled 4f levels too high, which narrows the gap of a compound of divalent Yb or closes it."], "caution": "The crystal's structure or ground state is in some doubt; see the notes after the results.", "structure": {"cell": {"a": 3.835, "c": 9.323}, "sites": [["Yb", "2a", 0, 0, 0], ["Ni", "4d", 0, 0.5, 0.25], ["P", "4e", 0, 0, 0.3775]], "relaxed_in": "r²SCAN", "starting_structure": "a calculated one from the Materials Project"}, "values": {"filled_shells": {"Yb 5d": {"electrons_per_atom": 2.2, "centre_eV": null, "lower_mark_eV": null, "upper_mark_eV": -0.7}, "Yb 4f": {"electrons_per_atom": 13.7, "centre_eV": -0.42, "lower_mark_eV": -0.6, "upper_mark_eV": -0.3}, "Ni 3d": {"electrons_per_atom": 8.9, "centre_eV": -2.44, "lower_mark_eV": -4.6, "upper_mark_eV": -0.8}, "P 3p": {"electrons_per_atom": 3.7, "centre_eV": -5.16, "lower_mark_eV": -7.7, "upper_mark_eV": -1.9}}, "states_at_the_fermi_level_per_eV_per_atom": 0.54, "mean_states_per_eV_per_atom_in_ranges_from_the_fermi_level": {"−1.5 to 0 eV": 2.45, "−0.3 to 0 eV": 1.2, "0 to 0.3 eV": 0.43, "0 to 1.5 eV": 0.3}, "shares_at_the_fermi_level_percent": {"Yb 4f": 35, "Ni 3d": 34, "P 3p": 15, "Yb 5d": 10, "the rest": 6}, "states_at_the_fermi_level_per_eV_per_atom_of_its_element": {"Yb 5d": 0.27, "Yb 4f": 0.95, "Ni 3d": 0.46, "P 3p": 0.2}}, "ground_state": {"method": "r²SCAN", "program": "our DFT code", "energy_above_hull_meV_per_atom": 0, "magnetic_order": "none"}, "notes_on_the_results": {"notes": ["Part of Yb 5d lies far down, among the s bands, which pull its lower mark down to −12.9 eV, and can pull its centre too, which comes out at −5.16 eV, so neither is given as a value.", "Within 1.5 eV of the Fermi level the density of states, per eV and atom and averaged over about 0.1 eV, is highest (10.31) at −0.40 eV. It stays above half of that from −0.53 to −0.28 eV. Within 1.5 eV of the Fermi level it is lowest (0.18) at +1.05 eV.", "The remaining notes are on the crystal's structure and ground state.", "One compound that might be among its lowest competing phases, Yb₂Ni₇P₄ (structure by analogy, space group Pmn2_1, with 26 atoms in its primitive cell), went uncalculated, so the energy above the hull may be too low.", "Spin–orbit coupling takes the ground state's density of states at the Fermi level from 0.54 to 0.80 per eV per atom. So large a change may come from a sharp peak, and is then unreliable."]}, "run_times": {"this_property": ["Our DFT code, r²SCAN single point with density of states (5 atoms, 10×10×10 k-mesh, 19×19×19 k-mesh for the density of states): 24 s on 4 vCPUs (AMD EPYC)."]}}